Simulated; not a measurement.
{"formula": "Ti2VAuN", "space_group": "P4/mmm", "property": "optical response and colour of a metal", "method": {"name": "r²SCAN", "program": "dft", "known_error": "In our tests on 21 metals, its reflectance near 633 nm missed the measured one by 4 percentage points in the median, but by 19 to 28 in copper, TiN and AuAl₂, and in an earlier test by 38 in VN."}, "notes": ["The spectrum is that of independent particles, without local fields or spin–orbit coupling. The free electrons' damping isn't calculated, but taken as 0.1 eV. The transitions between bands are smeared by 0.1 eV, and their lifetimes, which would smooth peaks and dips, are left out.", "A reflectance is a flat surface's at normal incidence, and the colour is that of its mirror reflection in daylight. They and ε are means over polarisations. The film is free-standing and has that mean ε, and the sunlight is AM1.5G. The sphere is far smaller than the wavelength, and a value for a range is a mean over photon energy.", "r²SCAN puts the filled d bands of Au too high, so any transitions from them begin too low, in a true metal by some tenths of an eV. These are the figures of the magnetic order that is given, and can change much with that order. The plasma energy and colour can be far off if the moments are false.", "The lowest plasmon is taken as the first energy at which ε₁ rises through zero with an ε₂ under 2, or under 5 if that zero is sharp. The strongest peak of energy loss can lie far higher. Over 8 eV ε₁ often grazes zero, so the plasmon can be many eV wide, and another zero could have counted. Its energy hasn't been tested against measurement.", "The remaining notes are on the crystal's structure and ground state.", "r²SCAN can give a metal moments that are too large, or that the real one lacks, and can choose the wrong order."], "values": {"unscreened_plasma_energy_of_free_electrons_eV": 2.72, "least_unscreened_plasma_energy_over_polarisations_eV": 2.61, "polarisation_of_plasmon_and_onset": "along c", "lowest_plasmon_eV": 11.71, "interband_onset_eV": null, "reflectance_percent": {"450 nm": 55, "550 nm": 57, "633 nm": 53, "650 nm": 53}, "permittivity_at_633_nm": {"ε1": 9.4, "ε2": 25}, "interband_ε2": {"0.5 eV": 41, "0.75 eV": 23, "1 eV": 19, "1.25 eV": 24, "1.5 eV": 29, "2 eV": 26, "3 eV": 13, "5 eV": 7.8}, "colour_CIELAB": {"L*": 80, "a*": -3, "b*": 1, "C*": 3}, "sunlight_absorbed_by_an_opaque_piece_percent": 46, "daylight_through_a_10_nm_film_percent": 17, "width_of_hyperbolic_range_eV": 0.0, "absorption_of_a_small_sphere_in_water_um2_per_um3": {"400 to 700 nm": 13, "700 to 1350 nm": 3.7}, "mean_interband_ε2_from_800_to_2500_nm": 25}, "structure": {"cell": {"a": 4.119, "c": 3.995}, "sites": [["Ti", "2e", 0, 0.5, 0.5], ["V", "1a", 0, 0, 0], ["Au", "1c", 0.5, 0.5, 0], ["N", "1b", 0, 0, 0.5]], "relaxed_in": "r²SCAN", "starting_structure": "a calculated one from the Alexandria database"}, "ground_state": {"method": "r²SCAN", "program": "dft", "energy_above_hull_meV_per_atom": 0, "magnetic_order": "antiferromagnetic"}, "notes_on_the_results": {"notes": ["The free electrons' plasma energy is 2.72 eV (2.6 across c and 2.9 along c). The plasmon is given for light polarised along c, where the crystal conducts best. That polarisation's ε₁ first rises through zero at 0.48 eV, but with an ε₂ of 34 that is too damped to count as a plasmon. The lowest zero that is sharp, or has little loss, is the plasmon at 11.71 eV.", "Up to 8 eV, the mean ε₂ of the transitions between bands has local peaks of 29 at 1.6 eV and 13 at 5.8 eV. For light polarised along c, the ε₂ of the transitions between bands is already over 1 at 0.3 eV, the lowest energy that is looked at, so no onset is given. A clear window, in which it stays under 1 just above the plasmon, is looked for only where the plasmon lies under 5 eV.", "Between 0.5 and 5 eV, a small sphere of it in water absorbs with its most prominent peak at 4.40 eV, where its cross-section for each volume is 57 μm² per μm³ and ε is −0.74 + 6.8i for the polarisation that absorbs most. The sphere's plasmon needs ε₁ near −3.5 and a small ε₂.", "From 3.98 eV to 4.47 eV, ε₁ is negative for one polarisation and positive for another, and that is the widest of several such stretches. But to count as hyperbolic it has to be larger in size than ε₂ in both, and no such range is 0.05 eV wide. Within that stretch it comes nearest at 4.43 eV, where ε is −0.44 + 6.6i across c and 0.45 + 6.7i along c."]}, "run_times": {"this_property": ["r²SCAN single point with independent-particle optics (10 atoms, 648 k-points, 324-point k-mesh for the optics, 135 bands, k·p interpolation between the k-points, spin-polarised): 3.8 min on 4 vCPUs (AMD EPYC)."]}}